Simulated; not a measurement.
{"formula": "Eu3GdO4Cl4", "space_group": "Pmm2", "property": "band gap", "method": {"name": "HSE06, without phonons or spin–orbit coupling", "program": "dft", "known_error": "We have no test on trivalent europium, whose empty 4f level may set the gap, and in our tests on three chalcogenides of divalent europium, whose gaps start from 4f levels, HSE06 was 1 to 1.5 eV narrower than the measured gap."}, "notes": ["HSE06 with spin–orbit coupling isn't set up here for magnets.", "Spin–orbit coupling, which is left out, splits a partly filled f shell, and may change this gap markedly.", "Coordinates of k are in the reciprocal axes of the conventional cell.", "The remaining notes are on the crystal's structure and ground state.", "r²SCAN puts Eu's filled 4f levels too high, which narrows the gap of a compound of divalent Eu or closes it, and its volume can be 5% too small. It also binds trivalent Eu too weakly, by about 0.6 eV for each Eu atom beyond its usual error, in our test against measurement.", "r²SCAN can choose the wrong magnetic order, or give one to a crystal that really has none."], "caution": "The crystal's structure or ground state is in some doubt; see the notes after the results.", "structure": {"cell": {"a": 3.93, "b": 7.859, "c": 6.88}, "sites": [["Eu", "1a", 0, 0, 0], ["Eu", "2h", 0.5, 0.2498, 0.3474], ["Gd", "1b", 0, 0.5, 0.0042], ["O", "1c", 0.5, 0, 0.1739], ["O", "1d", 0.5, 0.5, 0.1717], ["O", "2g", 0, 0.2502, 0.1729], ["Cl", "1a", 0, 0, 0.5426], ["Cl", "1b", 0, 0.5, 0.5421], ["Cl", "2h", 0.5, 0.2523, 0.8069]], "relaxed_in": "r²SCAN", "starting_structure": "a guess, made by putting other elements into another crystal's structure, and relaxing or resizing it with learned potentials"}, "values": {"band_gap_eV": 2.61, "gap_type": "direct", "valence_top_at": "Γ", "conduction_bottom_at": "Γ", "least_direct_gap_eV": 2.61, "band_gap_with_spin_orbit_eV": null}, "ground_state": {"method": "r²SCAN", "program": "dft", "energy_above_hull_meV_per_atom": 1, "band_gap_eV": 0.08, "magnetic_order": "ferromagnetic", "kind_of_order_is_decided_in_this_method": false}, "notes_on_the_results": {"notes": ["Both edges belong to the majority spin.", "The conduction bands are as low at the zone-boundary point k = (0, 0, 0.5), to within 0.01 eV.", "The remaining notes are on the crystal's structure and ground state.", "Its Eu has a moment of about 6 μB, which marks it as trivalent, or nearly so. The real trivalent ion has no moment in its ground state, since its orbital moment, which is left out here, cancels its spin. r²SCAN also puts its one empty majority-spin 4f level at or just above the Fermi level, which closes any real gap or makes it far too narrow.", "The magnetic order is undecided, since the lowest states are too close to rank with confidence."]}, "run_times": {"this_property": ["HSE06 single point with band energies (12 atoms, 32 k-points, bands at 3 k-points, spin-polarised): 64 s on 16 vCPUs (Intel Xeon)."]}}